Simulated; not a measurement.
{"material": "amorphous SiO₂/largely crystalline HfO₂ with an oxide layer of 75% Dy and 25% Rb", "family": "dipole layers between amorphous silica and largely crystalline hafnia", "design": {"dopant": "Rb", "codopant": "Dy", "share": 75}, "added_cations_1e14_per_cm2": {"Dy": 5.44, "Rb": 1.81}, "method": "Learned potentials made this structure. NEP89 quenched the two films, and PET-MAD relaxed them, and then, with every mass set to 25 u, melted the middle of the stack at 5000 K, held it at 3200 K for 4.5 ps, cooled it to 1400 K in 9 ps and then to 100 K, and relaxed it. r²SCAN in our DFT code at 500 eV (PAW, Γ point, dipole correction) then relaxed it for up to 12 steps, towards 0.12 eV/Å. Atoms tagged 0 stayed where the potentials put them, and those tagged 2 moved as one body. The undoped stacks' and crystalline oxides' values were calculated beforehand in our DFT code, with the same PAW files. A threshold shift is the vacuum step of a blank, which is the same stack with a layer of HfO₂, less this stack's. The learned potential is poor for open 4f shells, so it melted Y in place of Dy, and only the DFT relaxation tells the two apart. There Dy is trivalent, with its 4f electrons held in the core, so their levels are left out of the gap.", "check_against_measurements": "This method missed its check: for six elements, differences between mean shifts were 0.32 V off, where 0.25 was allowed and predicting no change gives 0.44. That supports a large change's direction, and not its size. The other quantities are unchecked. Measured with Dy alone, in other stacks: about −0.25 V from a 1 nm cap, of which an unknown share reached the interface (Van Elshocht et al., Journal of Vacuum Science and Technology B 27, 209, 2009). No measured shift was compared for Rb.", "limits": "There is no silicon channel, gate metal or fixed charge, and the layer was put at the interface by hand. The potentials have no explicit long-range electrostatics. PET-MAD's energies favour large dipoles more than r²SCAN's do, so it probably exaggerates differences between layers. The slab's free faces can set its gap. The melt's height is fixed by an assumed volume for each oxide, which the added thickness mostly repeats.", "note": "This is one small glass. Its step scatters from glass to glass by 0.6 to 1.2 V, depending on the layer, so only the mean of many is a prediction. A state's shares are as our DFT code divides it among the atoms, and another division would give other shares.", "caution": "Some of these results are doubtful; see the notes after them.", "zero_of_the_shifts": "The blank only adds HfO₂ to HfO₂, which should shift nothing, yet its vacuum step lies 0.26 ± 0.05 V from that of the stack with no layer, for an unknown cause. So the zero of these shifts is unsure by about that much, and those from the blank were mostly more negative than the measured ones.", "threshold_shift_of_all_cells_V": {"mean": -0.789, "standard_error": 0.092, "cells": 127, "mean_from_the_stack_with_no_layer": -0.521}, "r2SCAN": {"vacuum_step_hafnia_less_silica_eV": -0.946, "slab_gap_eV": 4.143, "highest_filled_state_shares": {"O": 0.95, "Si": 0.0, "Hf": 0.05, "Dy": 0.0, "Rb": 0.0}, "lowest_empty_state_shares": {"O": 0.47, "Si": 0.01, "Hf": 0.43, "Dy": 0.08, "Rb": 0.0}, "threshold_shift_V": -0.731, "largest_force_left_eV_per_angstrom": 0.076, "dopants": {"Dy": {"effective_coordination_number": 5.19, "oxygen_bond_angstrom": 2.254, "share_of_its_oxygens_on_Si": 0.36, "share_of_its_oxygens_on_Hf": 0.71}, "Rb": {"effective_coordination_number": 7.12, "oxygen_bond_angstrom": 2.93, "share_of_its_oxygens_on_Si": 0.5, "share_of_its_oxygens_on_Hf": 0.56}}, "Si_O_Si_bridges": 41, "oxygens_on_one_Si": 14, "O_O_bonds": 0}, "structure_from_the_learned_potentials": {"cell_angstrom": [10.5, 10.5, 29.0], "elements": "O O O O Si O O Si Si Si O O Si O O O O Si Si O O O O O Si Si O Si O O O O O Si Si Si O Si Si Si Si O O O O O O Si O O O O O O O O O O Si Si Si O O Si O O Si O O O Si O O O Hf O O Hf O O O Hf O O Hf O Hf Hf O O O O Hf Hf Hf O O O Hf Hf O O O O O O O Hf Hf Hf Hf O O Hf Hf O O O O Hf O O Hf Hf O Hf O Hf O O O Hf O O O O O O Hf O O O O O O Dy O O Dy O Dy O O O Rb Dy O Dy O Dy Rb O", "tags": "010010111110011101101110100110101000000001110010011010100001000001101110212112121222212221121112211222222211111112221111121121121212121222221211111111111111111111", "positions_angstrom": [[6.782, 2.084, 7.389], [9.581, 8.086, 10.517], [2.41, 1.189, 8.187], [6.141, 0.869, 5.15], [0.271, 7.384, 11.389], [6.708, 7.78, 6.418], [5.174, 7.38, 12.207], [10.475, 1.858, 13.945], [10.357, 5.094, 9.672], [5.197, 10.313, 10.575], [4.063, 2.179, 12.531], [4.824, 8.987, 5.27], [7.979, 6.825, 6.836], [5.376, 4.408, 12.298], [4.79, 6.205, 9.675], [0.852, 6.157, 10.45], [10.348, 5.186, 8.071], [2.415, 0.443, 9.633], [8.463, 7.166, 9.745], [9.706, 1.882, 7.792], [3.733, 0.459, 10.506], [9.906, 8.504, 14.387], [8.853, 5.603, 10.041], [5.014, 4.557, 7.586], [4.062, 1.107, 13.754], [10.426, 5.354, 6.456], [1.465, 5.712, 6.004], [0.054, 2.087, 10.798], [2.056, 9.399, 9.261], [2.702, 5.34, 8.282], [0.08, 3.577, 10.18], [10.083, 3.88, 5.899], [0.579, 0.344, 14.174], [9.359, 0.531, 8.626], [7.016, 2.098, 5.776], [4.957, 0.007, 5.878], [5.346, 5.989, 5.328], [6.513, 0.741, 8.246], [1.21, 9.049, 7.91], [5.143, 7.518, 5.938], [9.977, 2.309, 6.245], [7.044, 7.36, 10.415], [0.864, 3.0, 14.671], [10.268, 2.271, 12.382], [9.336, 6.486, 5.96], [7.905, 10.429, 8.265], [3.381, 10.116, 13.507], [2.366, 6.455, 7.155], [0.948, 1.643, 5.91], [8.964, 1.544, 14.507], [6.068, 0.95, 9.754], [7.331, 5.355, 7.025], [10.094, 6.547, 12.648], [8.602, 1.874, 5.436], [3.926, 3.801, 10.139], [1.222, 7.476, 7.7], [6.362, 3.542, 5.376], [3.753, 7.246, 6.801], [2.174, 0.802, 6.59], [5.432, 7.379, 10.597], [5.979, 4.816, 6.306], [10.334, 9.829, 8.185], [5.356, 10.391, 7.475], [4.13, 4.898, 8.903], [1.809, 9.721, 6.562], [1.265, 8.432, 12.09], [3.971, 3.751, 11.853], [3.577, 0.885, 5.77], [9.392, 1.117, 10.158], [2.701, 4.453, 12.556], [9.244, 6.995, 14.04], [8.545, 7.534, 8.156], [7.55, 5.559, 22.024], [5.224, 7.623, 15.256], [2.298, 6.678, 22.321], [2.09, 7.213, 14.561], [5.762, 6.694, 20.185], [9.3, 1.427, 22.322], [0.107, 9.678, 19.248], [7.548, 8.086, 21.832], [2.765, 4.153, 19.333], [4.048, 4.095, 23.421], [4.04, 2.838, 21.838], [5.799, 8.051, 23.784], [2.298, 1.43, 22.322], [4.27, 3.135, 17.235], [5.801, 6.677, 22.316], [4.048, 9.344, 23.419], [2.301, 5.244, 23.85], [9.906, 0.039, 16.997], [5.367, 4.049, 19.423], [0.546, 8.085, 21.834], [7.598, 6.472, 19.372], [9.186, 10.196, 15.261], [3.808, 2.511, 19.379], [5.802, 5.243, 23.844], [0.547, 2.836, 21.839], [5.629, 1.415, 20.13], [1.703, 9.088, 13.963], [5.8, 1.428, 22.32], [9.3, 2.8, 23.792], [2.296, 8.052, 23.79], [5.799, 10.492, 23.847], [2.3, 10.494, 23.848], [4.048, 0.313, 22.028], [7.548, 2.835, 21.836], [2.564, 1.2, 20.246], [2.383, 3.049, 16.239], [7.227, 2.751, 19.713], [3.972, 5.714, 19.559], [6.116, 4.191, 17.266], [5.506, 0.684, 14.437], [7.65, 7.178, 13.789], [0.549, 9.34, 23.419], [7.55, 9.34, 23.417], [9.3, 10.49, 23.849], [6.104, 4.326, 15.371], [2.446, 8.964, 18.95], [6.607, 6.175, 17.536], [2.301, 7.06, 16.633], [9.46, 6.757, 20.156], [7.55, 0.31, 22.03], [1.532, 10.454, 17.826], [6.303, 8.097, 16.886], [9.298, 8.049, 23.787], [0.745, 7.802, 19.632], [2.327, 6.674, 20.267], [7.551, 4.093, 23.417], [5.494, 9.567, 17.895], [9.298, 5.243, 23.846], [1.92, 9.228, 16.219], [0.55, 4.092, 23.423], [7.348, 9.473, 15.689], [5.798, 2.803, 23.788], [5.031, 8.825, 9.946], [0.55, 0.309, 22.029], [0.551, 5.558, 22.03], [2.298, 2.802, 23.794], [9.301, 6.676, 22.317], [4.04, 8.088, 21.834], [6.834, 2.265, 17.698], [4.048, 5.561, 22.029], [8.798, 1.562, 19.952], [2.166, 5.034, 16.009], [0.786, 6.959, 17.836], [4.147, 9.868, 19.79], [3.576, 0.764, 18.054], [3.885, 6.592, 17.793], [5.913, 9.028, 13.666], [7.849, 8.221, 18.381], [5.226, 1.015, 16.641], [1.347, 1.999, 17.475], [1.403, 1.266, 10.584], [7.899, 4.481, 18.938], [7.195, 2.29, 12.23], [8.654, 10.237, 18.764], [3.369, 1.732, 15.107], [5.822, 5.813, 13.831], [9.768, 5.846, 14.993], [1.184, 5.209, 13.946], [0.151, 3.975, 19.352], [5.938, 10.267, 11.972]]}, "structure_after_r2SCAN": {"cell_angstrom": [10.5, 10.5, 29.0], "elements": "O O O O Si O O Si Si Si O O Si O O O O Si Si O O O O O Si Si O Si O O O O O Si Si Si O Si Si Si Si O O O O O O Si O O O O O O O O O O Si Si Si O O Si O O Si O O O Si O O O Hf O O Hf O O O Hf O O Hf O Hf Hf O O O O Hf Hf Hf O O O Hf Hf O O O O O O O Hf Hf Hf Hf O O Hf Hf O O O O Hf O O Hf Hf O Hf O Hf O O O Hf O O O O O O Hf O O O O O O Dy O O Dy O Dy O O O Rb Dy O Dy O Dy Rb O", "tags": "010010111110011101101110100110101000000001110010011010100001000001101110212112121222212221121112211222222211111112221111121121121212121222221211111111111111111111", "positions_angstrom": [[6.782, 2.084, 7.389], [9.552, 8.096, 10.484], [2.41, 1.189, 8.187], [6.141, 0.869, 5.15], [0.242, 7.385, 11.339], [6.708, 7.78, 6.418], [5.112, 7.385, 12.136], [10.389, 1.853, 13.864], [10.352, 5.09, 9.661], [5.209, 10.296, 10.52], [4.039, 2.151, 12.426], [4.824, 8.987, 5.27], [7.979, 6.825, 6.836], [5.345, 4.391, 12.191], [4.776, 6.204, 9.648], [0.847, 6.157, 10.421], [10.348, 5.186, 8.071], [2.414, 0.434, 9.629], [8.447, 7.153, 9.735], [9.706, 1.882, 7.792], [3.734, 0.417, 10.494], [9.832, 8.474, 14.284], [8.846, 5.593, 10.034], [5.014, 4.557, 7.586], [3.981, 1.068, 13.631], [10.426, 5.354, 6.456], [1.465, 5.712, 6.004], [0.056, 2.094, 10.76], [2.055, 9.393, 9.258], [2.702, 5.34, 8.282], [0.099, 3.57, 10.124], [10.083, 3.88, 5.899], [0.474, 0.328, 14.025], [9.359, 0.531, 8.626], [7.016, 2.098, 5.776], [4.957, 0.007, 5.878], [5.346, 5.989, 5.328], [6.513, 0.741, 8.246], [1.21, 9.049, 7.91], [5.143, 7.518, 5.938], [9.977, 2.309, 6.245], [7.028, 7.329, 10.401], [0.766, 2.984, 14.609], [10.229, 2.336, 12.321], [9.336, 6.486, 5.96], [7.905, 10.429, 8.265], [3.332, 10.067, 13.366], [2.366, 6.455, 7.155], [0.948, 1.643, 5.91], [8.87, 1.548, 14.394], [6.039, 0.983, 9.733], [7.331, 5.355, 7.025], [10.037, 6.532, 12.566], [8.602, 1.874, 5.436], [3.903, 3.767, 10.082], [1.222, 7.476, 7.7], [6.362, 3.542, 5.376], [3.753, 7.246, 6.801], [2.174, 0.802, 6.59], [5.416, 7.387, 10.542], [5.979, 4.816, 6.306], [10.334, 9.829, 8.185], [5.356, 10.391, 7.475], [4.13, 4.898, 8.903], [1.809, 9.721, 6.562], [1.227, 8.44, 12.014], [3.939, 3.721, 11.781], [3.577, 0.885, 5.77], [9.392, 1.11, 10.154], [2.668, 4.409, 12.486], [9.184, 6.96, 13.955], [8.545, 7.534, 8.156], [7.34, 5.374, 21.757], [5.1, 7.555, 15.108], [2.089, 6.493, 22.053], [1.989, 7.175, 14.426], [5.576, 6.53, 19.936], [9.091, 1.242, 22.055], [-0.094, 9.536, 19.021], [7.338, 7.9, 21.565], [2.606, 3.99, 18.994], [3.839, 3.91, 23.153], [3.83, 2.653, 21.57], [5.589, 7.866, 23.516], [2.088, 1.245, 22.055], [4.219, 2.963, 17.036], [5.591, 6.492, 22.048], [3.838, 9.159, 23.151], [2.092, 5.059, 23.583], [9.81, 0.006, 16.793], [5.208, 3.87, 19.224], [0.336, 7.9, 21.567], [7.426, 6.304, 19.155], [9.067, 10.172, 15.08], [3.631, 2.338, 19.152], [5.592, 5.058, 23.577], [0.337, 2.651, 21.572], [5.442, 1.242, 19.88], [1.639, 9.079, 13.882], [5.59, 1.242, 22.053], [9.09, 2.615, 23.525], [2.086, 7.867, 23.523], [5.589, 10.306, 23.58], [2.09, 10.308, 23.581], [3.838, 0.128, 21.761], [7.338, 2.65, 21.569], [2.336, 0.998, 19.959], [2.31, 3.008, 16.105], [7.051, 2.572, 19.488], [3.79, 5.554, 19.33], [6.054, 4.024, 17.066], [5.424, 0.641, 14.304], [7.584, 7.144, 13.72], [0.339, 9.155, 23.152], [7.34, 9.155, 23.15], [9.09, 10.305, 23.582], [6.05, 4.205, 15.183], [2.262, 8.799, 18.725], [6.467, 6.036, 17.318], [2.19, 7.032, 16.484], [9.288, 6.556, 19.902], [7.34, 0.125, 21.763], [1.388, 10.399, 17.706], [6.183, 7.977, 16.741], [9.088, 7.864, 23.519], [0.544, 7.657, 19.38], [2.112, 6.482, 19.999], [7.341, 3.908, 23.15], [5.379, 9.429, 17.76], [9.088, 5.058, 23.579], [1.817, 9.199, 16.064], [0.34, 3.907, 23.156], [7.245, 9.436, 15.601], [5.588, 2.618, 23.521], [5.055, 8.824, 9.851], [0.34, 0.124, 21.762], [0.341, 5.372, 21.763], [2.088, 2.617, 23.527], [9.091, 6.491, 22.05], [3.831, 7.902, 21.567], [6.747, 2.054, 17.48], [3.838, 5.376, 21.762], [8.627, 1.381, 19.743], [2.138, 4.994, 15.852], [0.613, 6.845, 17.581], [3.986, 9.683, 19.565], [3.448, 0.592, 17.849], [3.778, 6.528, 17.622], [5.839, 8.991, 13.576], [7.72, 8.068, 18.198], [5.124, 0.861, 16.49], [1.282, 1.935, 17.33], [1.409, 1.271, 10.578], [7.713, 4.302, 18.688], [7.149, 2.3, 12.174], [8.473, 10.121, 18.472], [3.24, 1.662, 14.954], [5.761, 5.782, 13.733], [9.698, 5.796, 14.893], [1.12, 5.17, 13.843], [-0.023, 3.864, 19.063], [6.005, 10.219, 11.88]]}, "notes_on_the_results": {"known_limit": "Where our DFT code holds a lanthanide's 4f shell in the core, it uses pslibrary's PAW files with an added f projector. That projector was set by agreement with VASP, so a repeat in VASP isn't wholly independent. "}, "run_times": ["melt and quench of 2 cells with the learned potential PET-MAD, 64 runs (162 atoms): 2,013 to 7,165 s each on 4 vCPUs (AMD EPYC, Intel Xeon).", "r²SCAN relaxation in our DFT code, 127 runs (162 atoms): 134 to 1,082 s each on 16 vCPUs (AMD EPYC, Intel Xeon).", "HSE06 single point in our DFT code, 4 runs (162 atoms): 441 to 840 s each on 16 vCPUs (AMD EPYC, Intel Xeon)."]}